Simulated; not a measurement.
{"formula": "LaRhAsN", "space_group": "P4/nmm", "property": "surface energy and work function", "of": {"face": "(1 0 0)", "termination": "LaRhAsN, with LaRhAsN at 1.99 Å beneath it as cut"}, "method": {"name": "r²SCAN on a slab", "program": "dft", "known_error": "In our r²SCAN tests, work functions were 0.2 eV too low on average and up to 0.7 (37 faces of 16 crystals), and five elements' mean surface energies within 21% of measurement; compounds' are untested."}, "notes": ["The surface stress is rough: in our test on one face of a metal, it went from 0.8 to 1.9 N/m with the mesh and the thickness.", "The cut breaks 11.7 La–As (3.23 Å), 11.7 La–La (3.89 to 3.98 Å), 11.7 La–N (2.83 Å), 5.8 La–Rh (3.57 Å), 5.8 Rh–As (2.43 Å) and 5.8 Rh–Rh (2.82 Å) bonds per nm², for the two new faces together.", "The slab is bare and stoichiometric. A learned potential (PET-OMat) chose its cut and starting positions, from which r²SCAN relaxed it. A reconstruction may have been missed, and no other thickness was tried."], "caution": "Some of these results are doubtful; see the notes after them.", "structure": {"origin_choice": 2, "cell": {"a": 3.984, "c": 8.604}, "sites": [["La", "2c", 0.25, 0.25, 0.3441], ["Rh", "2a", 0.75, 0.25, 0], ["As", "2c", 0.25, 0.25, 0.8389], ["N", "2c", 0.25, 0.25, 0.6211]], "relaxed_in": "r²SCAN", "starting_structure": "a calculated one from the Alexandria database", "slab": {"atoms": 24, "thickness_A": 12.0, "surface_cell": {"a": 3.98, "b": 8.6, "gamma": 90.0}}}, "values": {"surface_energy_J_per_m2": 1.22, "work_function_eV": 2.93, "tensile_surface_stress_averaged_over_directions_N_per_m": -0.1, "outer_atoms_move_out_from_slab_middle_A": {"La": -0.26, "Rh": -0.08, "As": 0.17, "N": -0.36}}, "ground_state": {"method": "r²SCAN", "program": "dft", "energy_above_hull_meV_per_atom": 0, "magnetic_order": "ferromagnetic", "kind_of_order_is_decided_in_this_method": false}, "notes_on_the_results": {"notes": ["The slab loses the crystal's weak moments, of up to 0.07 μB, so its energy is counted from the crystal without them. A run can lose moments even where they would lower its energy, so a slab with moments may be lower.", "The remaining notes are on the crystal's structure and ground state.", "The magnetic order is undecided, since the lowest states are too close to rank with confidence. DFT often gives a metal weak moments that the real one lacks, so this one's may not be real."]}, "run_times": {"this_property": ["The learned potential PET-OMat, first guess at the structure, which DFT may not use (8 atoms): 7 s on 4 vCPUs (Intel Xeon).", "The learned potential PET-OMat, screening and relaxations of candidate slabs, 3 runs (at most 96 atoms): from 29 s (1 face) to 4.0 min (13 faces) on 16 vCPUs, summing to 5.3 min.", "r²SCAN relaxation in a fixed cell, 6 runs (spin-polarised, cell with vacuum): from 89 s to 5.4 min (both of those: 32 atoms, 40 k-points, 6 steps) on 16 vCPUs, summing to 17 min.", "r²SCAN single point, 10 runs: from 20 s (16 atoms, 800 k-points) to 1.7 min (32 atoms, 100 k-points, cell with vacuum) on 16 vCPUs, summing to 8.1 min.", "r²SCAN single point, 2 runs (8 atoms): 64 s (1,666 k-points) and 99 s (1,610 k-points) on 4 vCPUs (Intel Xeon).", "Together these used 8.2 vCPU-hours.", "These runs were for 3 cuts of its faces together."]}}